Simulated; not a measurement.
{"formula": "Na3LaPu2Se6", "space_group": "C2/m", "property": "magnetic ordering temperature, exchange couplings and magnons", "method": {"name": "r²SCAN+rVV10 fit to collinear orders' energies, with a classical Monte Carlo", "program": "The DFT code and UppASD 6.0.2", "known_error": "Our tests had too few crystals with such spins to give its error."}, "notes": ["These values belong to the calculated collinear order, which may well not be the real one, and another order would have others.", "The couplings are from the energies of collinear orders, with the relaxed crystal held. 19 runs were made, in cells of up to 24 atoms. The k-meshes have 30 to 64 points.", "The Curie–Weiss temperature is much rougher than an ordering temperature, and can have the wrong sign where couplings compete.", "With the same couplings, quantum spins S would have mean-field and Curie–Weiss temperatures (S + 1)/S times as large as these classical ones.", "The remaining notes are on the crystal's structure and ground state.", "A partly filled 5f shell has several states in r²SCAN, and a calculation can end in one that is up to 0.1 eV per atom above the lowest, with another gap and another ranking of the magnetic orders.", "r²SCAN puts the filled 5f levels of plutonium too high and the empty ones too low, so the real gap may be much wider than r²SCAN's.", "r²SCAN+rVV10 can choose the wrong magnetic order, or give one to a crystal that really has none."], "caution": "Some of these results are doubtful; see the notes after them.", "values": {"curie_temperature_K": null}, "structure": {"cell": {"a": 7.424, "b": 12.772, "c": 7.25, "beta": 109.86}, "sites": [["Na", "2a", 0, 0, 0], ["Na", "4g", 0, 0.334, 0], ["La", "2d", 0, 0.5, 0.5], ["Pu", "4h", 0, 0.1668, 0.5], ["Se", "4i", 0.2397, 0, 0.7389], ["Se", "8j", 0.2491, 0.3299, 0.7383]], "relaxed_in": "r²SCAN+rVV10", "starting_structure": "a calculated one from the Alexandria database"}, "ground_state": {"method": "r²SCAN+rVV10", "program": "dft", "energy_above_hull_meV_per_atom": 1, "magnetic_order": "ferromagnetic", "kind_of_order_is_decided_in_this_method": false}, "notes_on_the_results": {"notes": ["The fit is too poor for any of the figures below to be given as a value. Such a misfit comes from couplings of more than two spins, from orbitals that are filled differently in different orders, or from longer couplings than could be fitted.", "They are fitted to E = −Σ J e·e over pairs of unit vectors, so a positive J favours parallel spins. There are 7 couplings, out to 8.4 Å, which take in those of longer bonds. Of the couplings, 6 are too small to tell from none, and taken as none. The fit misses the energies by 2.4 meV per spin, where those energies span 11 meV per spin. The spins are Pu 5.0 μB, by the orders' net moments. Spin–orbit coupling is left out, and the functional describes the f moments of Pu badly, so what follows may be far from the truth.", "The chief couplings in meV, each with the first atom's number of such neighbours: Pu–Pu +3.32 (2 at 4.28 Å).", "All of one atom's couplings add up to: Pu +6.64 meV.", "In the model this order is stable against every small turn, so no spiral, canting or other order lies lower.", "In a classical Monte Carlo (UppASD) it orders at 0.80 K, against 26 K in mean field. Its couplings of over a twentieth of the strongest join the spins only into chains. The Monte Carlo's figure then rests on what little holds the order together, and on the shape of the sample that was simulated, so it isn't given as a value. Whether and where the real crystal orders would also depend on quantum fluctuations and on the anisotropy, which is left out. The Curie–Weiss temperature is +26 K for these classical spins.", "Magnons, by UppASD's linear spin-wave theory without anisotropy: their band is 5.3 meV wide, and some spins twist almost freely, at least in one direction, so no stiffness is given for the long waves.", "The remaining notes are on the crystal's structure and ground state.", "The ground state's moments on plutonium are the spins alone, without the orbital moments that spin–orbit coupling brings. The real moments on plutonium, and their order, may be quite different, or they may vanish.", "The magnetic order is undecided, since the lowest states are too close to rank with confidence.", "The gap depends on the order: in r²SCAN+rVV10 and on the same k-points, another state, with opposed spins and no net moment, has a gap that is 0.28 eV wider."]}, "run_times": {"this_property": ["r²SCAN+rVV10 single point, 19 runs (spin-polarised): from 2.0 min (12 atoms, 4×4×4 k-mesh) to 38 min (24 atoms, 32 k-points) on 16 vCPUs (Intel Xeon), summing to 3.2 h.", "UppASD, classical Heisenberg Monte Carlo temperature scan with the model's ground state and spin waves (2 spins and 2 couplings per cell, supercells of some thousands of spins): 24 s on 16 vCPUs (AMD EPYC).", "Together these used 51 vCPU-hours."]}}